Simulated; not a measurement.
{"material": "amorphous Al₀.₉Er₀.₁O₁.₅ on InAlAs₂", "family": "amorphous insulators on silicon, germanium and other cubic channels", "design": {"channel": "InAlAs2", "host": "Al", "guest": "Er", "share": 0.1, "nitrogen": 0}, "what": "one cell of amorphous Al₀.₉Er₀.₁O₁.₅", "formula": "Al43Er5O72", "method": "Quenched from the melt with the learned potential PET-MAD, which also gave the vibrations, and relaxed with its cell in r²SCAN (our DFT code). The gap with vibrations is from one snapshot, so its difference from the gap at rest is noisy. A gap is at Γ. It passes over one filled level for every 20 anions, and up to as many empty ones that are spread over fewer than ten atoms. Our DFT code is version 0.2.0, and VASP is version 6.6.1, in our patched build r10. PET-MAD gives forces in two ways, as the gradient of its energy and by a quicker direct prediction, which needn't agree with it. This cell was quenched with the gradient, and the glasses in the method's own check against measurements with the direct forces. The optical permittivity is from r²SCAN in VASP.", "check_against_measurements": {"summary": "This method failed its check, against internal photoemission from one group on 12 channels and photoemission from seven groups on silicon. Between channels, a change in the insulator's conduction edge over the channel's valence edge was 0.68 eV off (root mean square), where 0.5 was allowed and predicting no change gives 0.70. A change of insulator was 0.69 eV off for electrons, against 0.64, and 0.87 for holes, against 0.92. Without silica, both were about twice as far off as predicting no change. Against internal photoemission, the conduction edges of insulators other than silica lay 0.5 eV too low on silicon, on average, and 0.5 eV too high on germanium. Barriers for holes were 0.7 eV too high on average, and Al₂O₃'s and HfO₂'s on silicon 0.9 to 2.3 eV too high. Nine of the alloy channels weren't compared, SiGe among them. The channel's gap, which the barrier for electrons subtracts, is unchecked, as are the density, the permittivity and the bonds.", "properties": {}}, "known_limit": "Where our DFT code holds a lanthanide's 4f shell in the core, it uses pslibrary's PAW files with an added f projector. That projector was set by agreement with VASP, so a repeat in VASP isn't wholly independent.", "caveats": ["The learned potential treated Er as Y. DFT has Er with its 4f shell in the core, so the edges leave out any 4f levels.", "By our own rule, a cell is partly crystallised if its cations' strongest Bragg peak is over half a perfect crystal's. Glassy ones have 0.15 to 0.4 of it, and some lie between.", "The hybrid's gaps of these glasses can miss those of real films by about 2 eV either way. Silica's is 9.9 eV against a measured 8.9 (Afanas'ev and Stesmans, 2000)."], "quench_ps": 13.8, "partly_crystallised": false, "density_g_cm3": 3.588, "optical_permittivity_zz": 2.764, "gap_ev": {"r2scan": 4.331, "hse06": 5.389, "dielectric_dependent_pbe0": 7.235, "dielectric_dependent_pbe0_with_vibrations": 7.2}, "cations": {"Al": {"anions_around": 4.395, "median_bond_angstrom": 1.789}, "Er": {"anions_around": 7.2, "median_bond_angstrom": 2.339}}, "largest_force_left_ev_angstrom": 0.037, "structure_from_learned_potential": {"lattice_angstrom": [[11.376, 0.0, 0.0], [0.0, 11.376, 0.0], [0.0, 0.0, 11.376]], "sites_fractional": [["O", 0.2076, 0.2944, 0.8143], ["Al", 0.1836, 0.8167, 0.3623], ["O", 0.4414, 0.2323, 0.8554], ["O", 0.4803, 0.6931, 0.3041], ["Al", 0.6363, 0.9645, 0.9652], ["O", 0.2384, 0.8799, 0.7693], ["Al", 0.7705, 0.3361, 0.3501], ["Er", 0.3014, 0.7132, 0.8832], ["O", 0.5647, 0.2916, 0.1213], ["Al", 0.8588, 0.0251, 0.5247], ["O", 0.0827, 0.0752, 0.8025], ["O", 0.6093, 0.1432, 0.7083], ["O", 0.5812, 0.745, 0.4945], ["Er", 0.0195, 0.185, 0.2174], ["O", 0.2918, 0.3536, 0.0405], ["O", 0.8852, 0.3765, 0.878], ["O", 0.0854, 0.8079, 0.2367], ["O", 0.2007, 0.9318, 0.4696], ["Al", 0.2752, 0.9519, 0.6285], ["Al", 0.0596, 0.4307, 0.5799], ["O", 0.9232, 0.3106, 0.3357], ["O", 0.0127, 0.8952, 0.8971], ["O", 0.9813, 0.0558, 0.4471], ["O", 0.192, 0.1031, 0.6073], ["O", 0.3931, 0.3921, 0.6646], ["Al", 0.1296, 0.0689, 0.4691], ["Al", 0.4852, 0.5327, 0.7299], ["O", 0.7223, 0.7086, 0.8979], ["Al", 0.3025, 0.1711, 0.2751], ["Al", 0.2123, 0.2253, 0.9924], ["O", 0.3909, 0.0491, 0.7031], ["Al", 0.5058, 0.7828, 0.6289], ["O", 0.6821, 0.2522, 0.9133], ["Al", 0.7374, 0.1459, 0.8092], ["Al", 0.5046, 0.2815, 0.7234], ["O", 0.8735, 0.9964, 0.6819], ["O", 0.7484, 0.1313, 0.4913], ["Al", 0.2066, 0.7683, 0.1223], ["O", 0.1727, 0.1591, 0.3554], ["Al", 0.9319, 0.8263, 0.2214], ["O", 0.0601, 0.2235, 0.0189], ["O", 0.6764, 0.8625, 0.0755], ["O", 0.8338, 0.7644, 0.331], ["Al", 0.0024, 0.7443, 0.9504], ["O", 0.7655, 0.9043, 0.5206], ["Al", 0.8117, 0.6534, 0.7876], ["O", 0.5438, 0.2845, 0.5686], ["Al", 0.719, 0.4054, 0.863], ["O", 0.7474, 0.3712, 0.5003], ["Al", 0.5257, 0.0296, 0.6326], ["Al", 0.7312, 0.9707, 0.1786], ["O", 0.5919, 0.8993, 0.6823], ["O", 0.1165, 0.3574, 0.2176], ["O", 0.6395, 0.9755, 0.3002], ["O", 0.7536, 0.6024, 0.4498], ["Al", 0.8984, 0.3734, 0.7224], ["Al", 0.9435, 0.012, 0.8216], ["O", 0.5677, 0.412, 0.7966], ["O", 0.1206, 0.4524, 0.4414], ["O", 0.2748, 0.5537, 0.2188], ["O", 0.9063, 0.7629, 0.0757], ["O", 0.6764, 0.0736, 0.0731], ["Al", 0.7506, 0.7578, 0.4784], ["Al", 0.4765, 0.4195, 0.5257], ["O", 0.1826, 0.5021, 0.6466], ["O", 0.3923, 0.8647, 0.5646], ["O", 0.8824, 0.9742, 0.204], ["Al", 0.7559, 0.7343, 0.0422], ["Er", 0.4729, 0.3875, 0.9776], ["O", 0.366, 0.314, 0.2722], ["Al", 0.4034, 0.0849, 0.8516], ["Al", 0.133, 0.1933, 0.7203], ["Al", 0.0249, 0.4334, 0.3151], ["O", 0.031, 0.2992, 0.6628], ["O", 0.5206, 0.0491, 0.4835], ["O", 0.3555, 0.5185, 0.8433], ["O", 0.4609, 0.6858, 0.7383], ["O", 0.9534, 0.6605, 0.836], ["O", 0.2966, 0.8408, 0.2489], ["O", 0.6386, 0.243, 0.3258], ["Al", 0.2272, 0.5631, 0.4933], ["Al", 0.2667, 0.4244, 0.7541], ["O", 0.2684, 0.0865, 0.9246], ["Al", 0.751, 0.5086, 0.5757], ["Al", 0.6929, 0.225, 0.068], ["O", 0.7642, 0.5057, 0.7426], ["O", 0.7226, 0.6442, 0.1623], ["O", 0.1393, 0.6891, 0.9993], ["Al", 0.9204, 0.2562, 0.9705], ["O", 0.9516, 0.5574, 0.2804], ["O", 0.2395, 0.144, 0.135], ["O", 0.53, 0.4518, 0.3821], ["O", 0.7766, 0.7372, 0.6585], ["O", 0.9184, 0.4798, 0.6053], ["O", 0.8769, 0.1359, 0.8824], ["O", 0.7308, 0.4519, 0.2573], ["O", 0.7267, 0.98, 0.8404], ["Al", 0.5224, 0.349, 0.2629], ["Al", 0.5182, 0.6088, 0.4286], ["Al", 0.7479, 0.8907, 0.689], ["Al", 0.2586, 0.4061, 0.1854], ["O", 0.2182, 0.89, 0.0168], ["O", 0.364, 0.7158, 0.0653], ["O", 0.7852, 0.2657, 0.7046], ["O", 0.485, 0.9895, 0.9437], ["O", 0.4058, 0.0573, 0.2753], ["O", 0.3804, 0.5506, 0.4985], ["O", 0.5018, 0.503, 0.1504], ["Al", 0.1635, 0.9613, 0.8843], ["Al", 0.8103, 0.6045, 0.2957], ["O", 0.5788, 0.5272, 0.5932], ["O", 0.669, 0.4698, 0.9908], ["Al", 0.4064, 0.6248, 0.1868], ["Al", 0.6959, 0.2475, 0.5785], ["Al", 0.6582, 0.5098, 0.1345], ["Al", 0.6289, 0.1001, 0.3888], ["Er", 0.354, 0.9888, 0.101], ["Er", 0.4587, 0.8896, 0.372], ["O", 0.1839, 0.6967, 0.45], ["O", 0.8412, 0.2505, 0.1042]]}, "structure_after_r2scan": {"lattice_angstrom": [[11.455, 0.125, 0.017], [0.125, 11.403, 0.054], [0.017, 0.054, 11.158]], "sites_fractional": [["O", 0.2073, 0.2944, 0.8194], ["Al", 0.1853, 0.8181, 0.3673], ["O", 0.4414, 0.232, 0.8576], ["O", 0.4826, 0.6939, 0.3043], ["Al", 0.6328, 0.9663, 0.9687], ["O", 0.2435, 0.8791, 0.7741], ["Al", 0.7739, 0.3332, 0.3437], ["Er", 0.3054, 0.7112, 0.882], ["O", 0.5624, 0.2926, 0.1188], ["Al", 0.8589, 0.0222, 0.5232], ["O", 0.0811, 0.0759, 0.8061], ["O", 0.61, 0.1439, 0.7079], ["O", 0.5823, 0.7472, 0.4953], ["Er", 0.0308, 0.1942, 0.2174], ["O", 0.2946, 0.3561, 0.0396], ["O", 0.8806, 0.3734, 0.877], ["O", 0.0874, 0.8029, 0.2402], ["O", 0.1988, 0.9332, 0.4751], ["Al", 0.2785, 0.953, 0.6298], ["Al", 0.0594, 0.4347, 0.5825], ["O", 0.9281, 0.3139, 0.335], ["O", 0.0146, 0.8896, 0.8916], ["O", 0.9823, 0.0581, 0.4502], ["O", 0.1955, 0.1053, 0.611], ["O", 0.3899, 0.3892, 0.6635], ["Al", 0.1287, 0.0714, 0.4729], ["Al", 0.4831, 0.5322, 0.7275], ["O", 0.7288, 0.7155, 0.8901], ["Al", 0.3032, 0.1733, 0.2786], ["Al", 0.2121, 0.2312, 0.9908], ["O", 0.3938, 0.0476, 0.7053], ["Al", 0.5068, 0.7842, 0.6305], ["O", 0.6824, 0.2527, 0.915], ["Al", 0.7373, 0.1447, 0.8112], ["Al", 0.5036, 0.2797, 0.722], ["O", 0.8728, 0.9926, 0.6832], ["O", 0.7484, 0.1293, 0.4888], ["Al", 0.2061, 0.7692, 0.124], ["O", 0.173, 0.1632, 0.3589], ["Al", 0.9347, 0.8203, 0.2221], ["O", 0.0596, 0.2293, 0.0196], ["O", 0.6794, 0.8615, 0.0756], ["O", 0.8329, 0.761, 0.3305], ["Al", 0.0058, 0.7394, 0.9457], ["O", 0.7654, 0.9045, 0.5192], ["Al", 0.8161, 0.6484, 0.7828], ["O", 0.5435, 0.2852, 0.5644], ["Al", 0.7163, 0.4037, 0.8606], ["O", 0.7464, 0.369, 0.4961], ["Al", 0.5289, 0.0302, 0.6349], ["Al", 0.7337, 0.9663, 0.1804], ["O", 0.5927, 0.8971, 0.6848], ["O", 0.1206, 0.3633, 0.2169], ["O", 0.6377, 0.9712, 0.3006], ["O", 0.7439, 0.6012, 0.4445], ["Al", 0.8963, 0.3684, 0.7191], ["Al", 0.9449, 0.0104, 0.8219], ["O", 0.5659, 0.409, 0.7925], ["O", 0.1207, 0.4572, 0.4417], ["O", 0.2757, 0.5588, 0.2176], ["O", 0.9097, 0.7574, 0.0737], ["O", 0.6766, 0.0728, 0.0762], ["Al", 0.751, 0.7574, 0.4782], ["Al", 0.4716, 0.4189, 0.5216], ["O", 0.1806, 0.5029, 0.6505], ["O", 0.3936, 0.8652, 0.5623], ["O", 0.8827, 0.9668, 0.2051], ["Al", 0.7601, 0.7352, 0.0379], ["Er", 0.4735, 0.3879, 0.9756], ["O", 0.3667, 0.315, 0.2755], ["Al", 0.4021, 0.0861, 0.8556], ["Al", 0.1341, 0.1939, 0.7248], ["Al", 0.0257, 0.4371, 0.3148], ["O", 0.0331, 0.3006, 0.6644], ["O", 0.5216, 0.0491, 0.4833], ["O", 0.3556, 0.5189, 0.8432], ["O", 0.4616, 0.6854, 0.7402], ["O", 0.956, 0.6504, 0.835], ["O", 0.2975, 0.8419, 0.2531], ["O", 0.6425, 0.2403, 0.3209], ["Al", 0.2264, 0.5645, 0.4955], ["Al", 0.2666, 0.4238, 0.7575], ["O", 0.2667, 0.0873, 0.9263], ["Al", 0.7471, 0.5056, 0.5712], ["Al", 0.6924, 0.223, 0.0725], ["O", 0.7597, 0.5053, 0.7391], ["O", 0.721, 0.6444, 0.1575], ["O", 0.1457, 0.6919, 0.9944], ["Al", 0.9178, 0.2537, 0.9728], ["O", 0.9489, 0.5585, 0.2757], ["O", 0.2371, 0.1499, 0.1375], ["O", 0.53, 0.4521, 0.3781], ["O", 0.7818, 0.7349, 0.6522], ["O", 0.9152, 0.4776, 0.6014], ["O", 0.8761, 0.1323, 0.8859], ["O", 0.7314, 0.4509, 0.2517], ["O", 0.7222, 0.9826, 0.8417], ["Al", 0.5224, 0.3474, 0.2625], ["Al", 0.5248, 0.6082, 0.4308], ["Al", 0.7485, 0.8882, 0.6907], ["Al", 0.2614, 0.4111, 0.1856], ["O", 0.2063, 0.8987, 0.0288], ["O", 0.3639, 0.7213, 0.0633], ["O", 0.7854, 0.2623, 0.7023], ["O", 0.4814, 0.9901, 0.9525], ["O", 0.4023, 0.0551, 0.2765], ["O", 0.3786, 0.5518, 0.4978], ["O", 0.4992, 0.5052, 0.1455], ["Al", 0.1627, 0.9607, 0.8873], ["Al", 0.8071, 0.6033, 0.2915], ["O", 0.5746, 0.5268, 0.5882], ["O", 0.6628, 0.4744, 0.9848], ["Al", 0.4069, 0.6282, 0.1869], ["Al", 0.6948, 0.2462, 0.5756], ["Al", 0.6545, 0.5129, 0.1308], ["Al", 0.6298, 0.0973, 0.3873], ["Er", 0.3452, 0.9903, 0.1042], ["Er", 0.4621, 0.8897, 0.3716], ["O", 0.1801, 0.6997, 0.459], ["O", 0.8395, 0.2474, 0.1094]]}, "run_times": ["r²SCAN and HSE06 on the channel's crystal in our DFT code (8 atoms): 322 s on 16 vCPUs (Intel Xeon).", "melt and quench of the insulator on the channel with PET-MAD, 10 runs (265 atoms): 806 to 1,830 s each on 16 vCPUs (AMD EPYC, Intel Xeon).", "r²SCAN relaxation of the stack in our DFT code, 10 runs (265 atoms): 168 to 644 s each on 16 vCPUs (AMD EPYC, Intel Xeon).", "melt, quench and vibrations of the glass with PET-MAD, on its energy's gradient, 6 runs (120 atoms): 4,378 to 6,152 s each on 4 vCPUs (AMD EPYC).", "r²SCAN relaxation of the glass in our DFT code, 6 runs (120 atoms): 99 to 386 s each on 16 vCPUs (AMD EPYC, Intel Xeon).", "levels of the glass in our DFT code, once with HSE06 and twice with dielectric-dependent PBE0, 6 runs (120 atoms): 188 to 374 s each on 16 vCPUs (AMD EPYC, Intel Xeon)."]}